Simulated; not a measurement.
{"formula": "BaIn2Se4", "space_group": "Fddd", "property": "point defect", "of": {"defect": "In vacancy", "site": ["In", "32h", 0.0868, 0.3043, 0.2498]}, "method": {"name": "r²SCAN+rVV10 supercell at one k-point, searched from several starting structures in PBEsol, corrected for its size, and set against HSE06's band edges", "program": "VASP 6.6.1, with our DFT code for the band edges and the permittivity, and pydefect 0.10.1 for the correction", "known_error": "This sort of defect wasn't checked systematically, but donors' levels deeper than 0.1 eV were 0.4 eV from measured ones on average, and anion vacancies' 0.6 eV, and localised holes were up to 0.8 eV too deep; formation energies were 0.5 eV off for Schottky and Frenkel pairs, nearly all in halides, and a like calculation of neutral oxygen vacancies was 0.8 eV off."}, "notes": ["Charges from +3 to −3 were calculated, in a supercell of 56 atoms whose images lie 13.2 Å apart. There, at one mean-value k-point, away from Γ, VASP relaxed 49 defect structures with PBEsol, and then, with r²SCAN+rVV10, the best at each charge that the defect held. A relaxation stops, often at its first step in the second functional, once it is predicted to gain under 4 meV more in the first or 8 meV in the second, and that gain is counted. One that runs out of steps may have up to 50 meV left. The size correction (after Kumagai and Oba) uses a static permittivity of 8.0 to 10.6 by axis. Of two sites it is on the one that is lowest at a charge of −3, by 0.20 eV in PBEsol. Its other charges were started only there, and on another site its levels may differ.", "The remaining notes are on the crystal's structure and ground state.", "The gap in r²SCAN+rVV10 is typically 20 to 30% too narrow, by our tests."], "caution": "Some of these results are doubtful; see the notes after them.", "values": {"host_band_gap_eV": 2.67, "stable_charges": [2, 1, -1, -2, -3], "transition_levels": [{"charges": "+2/+1", "above_valence_band_eV": 0.22, "below_conduction_band_eV": 2.45}, {"charges": "+1/-1", "above_valence_band_eV": 1.22, "below_conduction_band_eV": 1.45}, {"charges": "-1/-2", "above_valence_band_eV": null, "below_conduction_band_eV": null}, {"charges": "-2/-3", "above_valence_band_eV": 2.02, "below_conduction_band_eV": 0.66, "kind": "hole localised at the defect"}], "formation_energy_with_fermi_level_at_valence_band_top_eV": {"+2": 0.84, "+1": 1.06, "0": 2.56, "-1": 3.5, "-2": 5.0, "-3": 7.02}, "formation_energy_with_fermi_level_in_mid_gap_eV": 2.16, "growth_for_these_energies": {"favours_the_defect": "most", "chemical_potentials_from_elements_at_0_K_eV": {"In": -1.85}, "in_equilibrium_with": ["elemental Se", "solid BaSe₃ from the Materials Project"]}, "opposite_growth": {"chemical_potentials_from_elements_at_0_K_eV": {"In": -0.06}, "in_equilibrium_with": ["solid Ba₂In₂Se₅ from the Materials Project", "solid InSe from the Materials Project"], "adds_to_formation_energy_eV": 1.79}, "unpaired_electrons": {"+2": 1, "+1": 0, "-1": 0, "-2": 1, "-3": 0}, "capture_of_a_carrier": {"charge_before": 0, "captures": "hole", "zero_phonon_line_eV": 1.5, "relaxation_energy_eV": 1.06, "mean_phonon_energy_meV": null, "huang_rhys_factor": null, "classical_barrier_to_nonradiative_capture_eV": null, "emission_peak_if_radiative_eV": null, "emission_width_at_300_K_eV": null}}, "structure": {"origin_choice": 2, "cell": {"a": 13.639, "b": 22.529, "c": 22.768}, "sites": [["Ba", "8a", 0.125, 0.125, 0.125], ["Ba", "8b", 0.125, 0.125, 0.625], ["Ba", "16g", 0.125, 0.125, 0.3726], ["In", "32h", 0.0868, 0.3043, 0.2498], ["In", "32h", 0.1245, 0.2613, 0.7507], ["Se", "32h", 0.001, 0.25, 0.3372], ["Se", "32h", 0.0014, 0.2504, 0.6633], ["Se", "32h", 0.0043, 0.0927, 0.2488], ["Se", "32h", 0.0166, 0.0853, 0.7512]], "relaxed_in": "r²SCAN+rVV10", "starting_structure": "a calculated one from the Materials Project"}, "ground_state": {"method": "r²SCAN+rVV10", "program": "our DFT code", "energy_above_hull_meV_per_atom": 0, "magnetic_order": "none"}, "notes_on_the_results": {"notes": ["Aligned by the mean electrostatic potential, HSE06's valence-band top lies 0.27 eV below r²SCAN+rVV10's, and its conduction-band bottom 0.19 eV above r²SCAN+rVV10's, whose gap is 2.21 eV with the supercell's settings. Unless it is said below, a deep level stays put while those edges move, so its depth changes by that edge's shift.", "The level (+1/−1) takes more than one electron at once (negative U), and there the charge 0 lies 0.28 eV higher. The level (−1/−2) isn't settled, since if the localised hole comes out too deep, it comes out too near the valence band. The crossing (−1/−3) doesn't depend on that, and lies 1.76 eV above the valence-band top. At the level (−2/−3) the hole is localised on a single Se (one with 2 Ba and 1 In neighbours). Its energy is taken from the orbital that it empties, in the distorted cell with that orbital filled, since r²SCAN would spread it out, and moves with the valence-band top from r²SCAN to HSE06.", "At a charge of −3, its 4 nearest Se (at first 2.55 to 2.63 Å away) move by up to 0.5 Å outwards and 0.2 Å inwards. At a charge of −1, one Se atom nearby moves 1.0 Å towards the site, and then has 1 Se at 2.44 Å and 1 In at 2.61 Å, while 2 other Se atoms move 0.5 to 0.9 Å. At a charge of +1, one Se atom nearby moves 2.5 Å, into the empty site, and then has 2 Se at 2.37 Å. At a charge of +2, with one unpaired electron and 79% of the atoms' spin on three Se, one Se atom nearby moves 2.8 Å, into the empty site, and then has 3 Se at 2.38 to 2.70 Å. At a charge of −2 the defect has the localised hole. 71% of its orbital is on one Se, with 9% on another Se nearby. The first Se's bond to In, of 2.52 Å, lengthens by 0.08 Å, and its 2 bonds to Ba, of 3.23 to 3.26 Å, lengthen by between 0.12 and 0.20 Å. The Se moves 0.31 Å out of the plane of those three.", "At a charge of 0 the defect can capture a hole from the valence-band top, which frees 1.50 eV. The atoms then rearrange, by 31.4 amu^½ Å in mass-weighted distance, and give 1.06 eV to phonons, so the emission peaks at 0.44 eV. Of that relaxation, 0.15 eV is the correction for the cell's size, mostly for the ions' polarisation beyond it. The motion and its forces are only those within the cell. An atom moves by 1.5 Å or more, so that distance is too long if a like site lies nearer. By the forces that set off that motion, the phonons' mean energy is 11 meV, and so the Huang–Rhys factor is 101. That makes the band 0.25 eV wide at half its height in the cold, and 0.56 eV at 300 K. The two states' parabolas cross 0.04 eV up, which is the classical barrier to capture without light. Any error in HSE06's gap passes into these energies. This capture is at the level (+1/0), 1.50 eV above the valence-band top and 1.17 eV below the conduction-band bottom. That isn't among the levels above, since the state at a charge of 0 misses being stable by 0.28 eV where it comes nearest. In that state, with one unpaired electron and 66% of the atoms' spin on one In and two Se, one Se atom nearby moves 2.1 Å, into the empty site, and then has 2 Se at 2.41 to 2.48 Å. One pair of parabolas doesn't describe so long a move, so the phonons' energy, the Huang–Rhys factor and the barrier can't be trusted. By these energies so much of what the capture frees goes to phonons that it would hardly give light, so its peak and width are only for information. In our tests in GaN, this method's emission peaks were 0.15 to 0.9 eV too low.", "At a charge of 0 at least one starting structure didn't settle, or rearranged the whole cell, and is left out. At a charge of −1 or above, the vacancy's holes can bond the anions around it in many ways. So further starting structures brought those anions together, or moved one towards the empty site. The most promising new structures, if any, were also relaxed in r²SCAN+rVV10, and count where it finds them clearly lower. A still lower one isn't ruled out. That near the valence-band top, and at so high a charge, (+2/+1) may not lie in the gap at all, given the error of the correction for the cell's size.", "These numbers aren't settled, and are only for information. Counted from the valence-band top, the runs put the level (−1/−2) at 1.51 eV.", "With the Fermi level less than 0.33 eV below the conduction-band bottom its energy is below zero, so it would form until it had pushed the Fermi level back.", "The size correction reaches 2.1 eV, so the energy at a charge of −3 is less sure. The level (+2/+1) lies inside r²SCAN's own valence band, and would leave the gap if it moved with that edge to HSE06's. The charge −2 is stable by only 0.25 eV, which is within this method's error, so it may not be stable at all. At a charge of +2 it has in effect become Se on In's site beside a vacancy of Se. No barrier to that change was calculated, so a plain vacancy may persist, with other levels. Only the nearest neighbours are listed, so longer bonds may be left out. HSE06 often makes so wide a gap too narrow, by a few tenths of an eV or, in the widest, by over 2 eV, so levels may lie further from one edge or both than is given, and one just inside the true gap may be missed. The edges' error also passes into the formation energies of charged states, and of those with a shallow or localised carrier."]}, "run_times": {"this_property": ["Our DFT code, r²SCAN single point, 2 runs (56 atoms): 13 s (9 k-points) and 30 s (3×3×3 k-mesh) on 16 vCPUs (AMD EPYC).", "Our DFT code, r²SCAN single point with band energies, 3 runs (56 atoms): from 22 s (9 k-points, bands at 4 k-points) to 35 s (3×3×3 k-mesh, bands at 4 k-points) on 16 vCPUs (AMD EPYC), summing to 90 s.", "Our DFT code, HSE06 single point (56 atoms, 3 k-points): 6.6 min on 32 vCPUs (AMD EPYC).", "Our DFT code, r²SCAN DFPT Γ-point phonons, permittivity and Born charges with their ground state (56 atoms, 2×2×2 k-mesh, further k-points of its own for the field's response): 9.4 min on 16 vCPUs (AMD EPYC).", "pydefect, finite-size charge corrections, 65 runs: 1 to 4 s each on 4 vCPUs, summing to 2.2 min.", "Its runs, timed or not, include those on the perfect crystal, and any on an element, but not those behind its hull of competing phases."]}}